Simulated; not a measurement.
{"formula": "Bi2RuO6", "space_group": "C2/m", "property": "surface energy and band edges", "of": {"face": "(0 0 1)", "termination": "Bi, with O at 0.37 Å beneath it as cut"}, "method": {"name": "r²SCAN on a slab, with HSE06 for the band edges that are marked so", "program": "dft", "known_error": "Magnets with a gap are untested, and on ten faces of other crystals ionisation energies were on average 0.8 eV too low in r²SCAN and 0.4 eV off in HSE06, and up to 1.7 and 1.1 too low."}, "notes": ["The slab was started in the crystal's magnetic order, and no other was tried at the face.", "The moments are sizes, for each element's outermost atoms, however deep those lie. Each is within a sphere whose radius is about 0.4 of its atom's shortest bond, so a change in that bond at the face changes the value by that alone.", "The cut breaks 6.6 Bi–O (2.31 Å) bonds per nm², besides 13.3 Bi–O (2.72 Å) contacts, for the two new faces together.", "The slab's atoms weren't shaken in DFT, so any distortion that orders the orbitals at the face may have been missed. In our tests with a U on six faces whose ions have a choice of orbitals, shaking lowered two surface energies, by 12 and 23%.", "The slab is bare and stoichiometric. A learned potential (PET-OMat) chose its cut and starting positions, from which r²SCAN relaxed it, with its middle held. A reconstruction may have been missed.", "The remaining notes are on the crystal's structure and ground state.", "The magnetic orders were compared without spin–orbit coupling, which is strong on Ru, and can change which is lowest.", "r²SCAN can choose the wrong magnetic order, or give one to a crystal that really has none."], "caution": "The crystal's structure or ground state is in some doubt; see the notes after the results.", "structure": {"cell": {"a": 15.847, "b": 3.809, "c": 8.065, "beta": 102.05}, "sites": [["Bi", "4i", 0.1628, 0, 0.0709], ["Bi", "4i", 0.1771, 0, 0.6066], ["Ru", "4i", 0.4977, 0, 0.2951], ["O", "4i", 0.0045, 0, 0.7016], ["O", "4i", 0.2312, 0, 0.3635], ["O", "4i", 0.2549, 0, 0.8827], ["O", "4i", 0.3887, 0, 0.1691], ["O", "4i", 0.4258, 0, 0.8362], ["O", "4i", 0.4222, 0, 0.4892]], "relaxed_in": "r²SCAN", "starting_structure": "a guess, made by putting other elements into another crystal's structure, and relaxing or resizing it with learned potentials", "slab": {"atoms": 108, "thickness_A": 23.7, "surface_cell": {"a": 7.62, "b": 8.15, "gamma": 103.5}}}, "values": {"surface_energy_J_per_m2": 0.51, "ionisation_energy_eV": 4.84, "electron_affinity_eV": 4.44, "ionisation_energy_hse06_eV": 5.58, "electron_affinity_hse06_eV": 4.21, "gap_at_face_eV": 0.4, "tensile_surface_stress_averaged_over_directions_N_per_m": 1.0, "outer_atoms_move_out_from_slab_middle_A": {"Bi": -0.21}, "moment_within_spheres_of_topmost_atoms_μB": {"Ru": 0.65}, "their_moment_within_spheres_in_the_crystal_μB": {"Ru": 0.64}}, "ground_state": {"method": "r²SCAN", "program": "dft", "energy_above_hull_meV_per_atom": 0, "magnetic_order": "antiferromagnetic"}, "notes_on_the_results": {"notes": ["The values leave out spin–orbit coupling, which takes the crystal's gap from 0.40 to 0.38 eV, and can move both band edges.", "The remaining notes are on the crystal's structure and ground state.", "The ground state's band edges weren't searched for again with spin–orbit coupling, so its gap with that may be too wide.", "Without a U, the gap in r²SCAN of a compound with moments on an open d shell can be several times too narrow."]}, "run_times": {"this_property": ["The learned potential PET-OMat, first guess at the structure, which DFT may not use (36 atoms): 11 s on 4 vCPUs (AMD EPYC).", "The learned potential PET-OMat, screening and relaxations of candidate slabs, 5 runs: from 9 s (at most 96 atoms) to 9.5 min (at most 200 atoms, 7 faces) on 16 vCPUs, summing to 20 min.", "r²SCAN relaxation in a fixed cell, 6 runs (spin-polarised, cell with vacuum): from 2.0 min (72 atoms, 9 k-points, 10 steps) to 8.6 min (108 atoms, 20 k-points, 10 steps) on 16 vCPUs (AMD EPYC), summing to 25 min.", "r²SCAN single point, 8 runs (spin-polarised): from 23 s (36 atoms, 72 k-points) to 3.4 min (108 atoms, 16 k-points, cell with vacuum) on 16 vCPUs (AMD EPYC), summing to 11 min.", "r²SCAN single point (108 atoms, 48 k-points, spin-polarised, cell with vacuum): 5.7 min on 32 vCPUs (AMD EPYC).", "HSE06 single point with band energies (36 atoms, 18 k-points, bands at 6 k-points, spin-polarised): 62 s on 32 vCPUs (AMD EPYC).", "r²SCAN single point with band energies, 3 runs (spin-polarised): from 10 s (36 atoms, 18 k-points, bands at 1 k-point) to 5.3 min (108 atoms, 16 k-points, bands at 20 k-points, cell with vacuum) on 16 vCPUs (AMD EPYC), summing to 5.8 min.", "HSE06 single point, 2 runs (72 atoms, 6 k-points, spin-polarised, cell with vacuum): 70 min to 2.0 h each on 32 vCPUs (AMD EPYC).", "r²SCAN relaxation in a fixed cell, with its SCF unconverged, 2 runs (144 atoms, 6 k-points, spin-polarised, cell with vacuum): 4.3 h (4 steps) and 9.4 h (5 steps) on 16 vCPUs (AMD EPYC).", "r²SCAN relaxation in a fixed cell, out of memory (144 atoms, 6 k-points, spin-polarised, cell with vacuum): 5 s on 32 vCPUs (AMD EPYC).", "Together these used 342 vCPU-hours.", "These runs were for 3 cuts of its faces together."]}}